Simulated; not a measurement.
{"formula": "Tl2GaTiCl6", "space_group": "P-1", "property": "band gap", "method": {"name": "HSE06, without phonons or spin–orbit coupling, but for the values that name the coupling", "program": "dft", "known_error": "In our tests on 44 magnetic insulators of 3d metals, HSE06 missed the measured gap, mostly an edge of absorption, by 0.7 eV on average, and was usually too wide."}, "notes": ["The least direct gap is taken within one spin.", "HSE06's band edges were sought on its k-mesh, at points where the ground state's bands lie at or near their edges, and where its own levels pointed to a narrower gap. So a place that symmetry doesn't fix is usually taken from those bands, and is only rough.", "HSE06 can hold up moments and open a false gap in a compound that is really a metal, as many with one d electron or a mixed valence are.", "That is with the moments along c, and is only an estimate, since a magnet's band edges may be other states in the two methods.", "Coordinates of k are in the reciprocal axes of the conventional cell.", "The remaining notes are on the crystal's structure and ground state.", "r²SCAN+U+rVV10 can choose the wrong magnetic order, or give one to a crystal that really has none.", "A U can give moments to a compound with one d electron that really has none, as it does the metal SrVO₃, and VO₂, whose ions really pair.", "With a U, an order of the d orbitals can distort a crystal far more than it really does."], "caution": "The crystal's structure or ground state is in some doubt; see the notes after the results.", "values": {"band_gap_eV": 2.45, "gap_type": "indirect", "valence_top_at": "near k = (0.53, 0.55, 0.27)", "conduction_bottom_at": "zone-boundary point k = (0, 0.5, 0)", "least_direct_gap_eV": 2.6, "least_direct_gap_at": "zone-boundary point k = (0.5, 0.5, 0.5)", "band_gap_with_spin_orbit_eV": 2.44, "sizes_of_the_largest_moments_within_atomic_spheres_μB": {"Ti": 0.82}}, "structure": {"cell": {"a": 6.913, "b": 6.966, "c": 7.02, "alpha": 66.08, "beta": 66.27, "gamma": 66.27}, "sites": [["Tl", "2i", 0.2518, 0.2426, 0.2542], ["Ga", "1a", 0, 0, 0], ["Ti", "1h", 0.5, 0.5, 0.5], ["Cl", "2i", 0.1862, 0.3543, 0.6958], ["Cl", "2i", 0.2966, 0.8115, 0.6508], ["Cl", "2i", 0.3559, 0.708, 0.1883]], "relaxed_in": "r²SCAN+U+rVV10 (U = 1.4 eV on Ti)", "starting_structure": "a calculated one from the Alexandria database"}, "ground_state": {"method": "r²SCAN+U+rVV10", "program": "dft", "energy_above_hull_meV_per_atom": 62, "band_gap_eV": 1.52, "band_gap_with_spin_orbit_eV": 1.51, "magnetic_order": "ferromagnetic", "kind_of_order_is_decided_in_this_method": false}, "notes_on_the_results": {"notes": ["Both edges belong to the majority spin.", "The gap with spin–orbit coupling is HSE06's, less the 0.01 eV that the coupling takes from the gap in r²SCAN+U+rVV10 on this structure.", "The remaining notes are on the crystal's structure and ground state.", "The crystal's relaxation began in space group R-3 with 10 atoms in the primitive cell, and didn't keep that symmetry.", "The magnetic order is undecided, since the lowest states are too close to rank with confidence.", "The gap depends on the order: in r²SCAN+U+rVV10 and on the same k-points, another state, with opposed spins and no net moment, has a gap that is 0.11 eV wider."]}, "run_times": {"this_property": ["HSE06 single point with band energies (10 atoms, 3×3×3 k-mesh, bands at 8 k-points, spin-polarised): 67 s on 16 vCPUs (Intel Xeon)."]}}